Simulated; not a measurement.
{"formula": "GeSi", "crystal": "ordered SiGe", "space_group": "F-43m", "property": "how much a point defect lowers the lattice thermal conductivity", "of": {"defect": "Li on Si's site", "site": "4c (0.25, 0.25, 0.25)", "charge": -1, "unpaired_electrons": 0, "masses_amu": {"Li": 6.9, "Si": 28.1}, "1e20_per_cm3_as_percent_of_the_atoms": 0.21}, "method": {"programs": "VASP 6.6.1, with our own scripts for the relaxations and force constants", "steps": ["The defect's spin and starting structure were taken from a separate search of ours in VASP, among several structures.", "The aim was to relax it in r²SCAN in supercells of 64 and 216 sites, and in HSE06 and PBEsol in 64, in a uniform background charge, and to take its force constants from moving the nearby atoms by ±0.02 Å, for its scattering of phonons. The runs have a cutoff of 420 eV and one k-point, away from Γ, but for r²SCAN's relaxation in the small supercell, which has 4 symmetric ones."], "sites_in_the_supercells": {"small": 64, "large": 216}}, "no_result": "Relaxed in r²SCAN, in the small supercell with 4 symmetric k-points, its highest filled level lies only 0.08 eV below the lowest empty one of that spin. Its vibrations would then mix those levels, which force constants don't describe.", "structure": {"host": {"cell_in_Å": {"r²SCAN": {"a": 5.553}, "HSE06": {"a": 5.546}, "PBEsol": {"a": 5.56}}, "sites_in_r²SCAN": [["Ge", "4a", 0.0, 0.0, 0.0], ["Si", "4c", 0.25, 0.25, 0.25]], "starting_structure": "a calculated one from the Materials Project"}}, "notes": ["VASP prints its BRMIX warning once in a charged cell's first, rough run, since that starts from neutral atoms' density. That one is harmless."], "run_times": ["r²SCAN relaxation in VASP, 2 runs (64 atoms): 308 to 1,102 s each on 32 vCPUs (AMD EPYC)."]}